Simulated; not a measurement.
{"formula": "MgPd2Au", "space_group": "P4/mmm", "property": "orbital make-up of the electronic states", "method": {"name": "r²SCAN, with Löwdin's projections of the states", "program": "our DFT code", "known_error": "In our tests on 61 crystals, our DFT code and VASP agreed within 0.05 eV on a centre and 1 point on a share nine times in ten, but another choice of orbitals often changes a share by 10 to 60% of itself, and typically moves a centre by 0.1 eV, or by 0.3 for an early metal's d and 0.7 for a metal's p."}, "notes": ["Our DFT code projects the states on free atoms' orbitals, made orthogonal by Löwdin's method, and our own script averages over energy, so counts and shares are approximate.", "A shell's centre is the mean energy of the middle 80% of its filled states, over all its element's atoms, and its marks are the means around their 10% and 90% points. Its count includes its share of the bonds, so a formally empty shell has one too.", "Energies are from the Fermi level, and states are counted down to −12 eV. A shell may have gaps between its marks, so its centre is a mean and needn't be a level. Weight in a distant band can pull a mark far out, and the centre too.", "Densities of states are of both spins, and are converged to about 5%, except beside narrow peaks and in dips. Those at the Fermi level are averaged over about 0.1 eV, so beside a steep edge they take in its tail.", "These states are calculated without spin–orbit coupling, which would split Au 5d."], "caution": "Some of these results are doubtful; see the notes after them.", "values": {"filled_shells": {"Pd 4d": {"electrons_per_atom": 9.5, "centre_eV": -2.33, "lower_mark_eV": -4.6, "upper_mark_eV": -0.8}, "Au 5d": {"electrons_per_atom": 9.8, "centre_eV": -4.32, "lower_mark_eV": -5.4, "upper_mark_eV": -1.7}}, "states_at_the_fermi_level_per_eV_per_atom": 0.43, "mean_states_per_eV_per_atom_in_ranges_from_the_fermi_level": {"−1.5 to 0 eV": 1.07, "−0.3 to 0 eV": 0.59, "0 to 0.3 eV": 0.32, "0 to 1.5 eV": 0.2}, "shares_at_the_fermi_level_percent": {"Pd 4d": 45, "Au 5d": 5, "the rest": 50}, "states_at_the_fermi_level_per_eV_per_atom_of_its_element": {"Pd 4d": 0.39, "Au 5d": 0.086}}, "structure": {"cell": {"a": 4.065, "c": 3.829}, "sites": [["Mg", "1a", 0, 0, 0], ["Pd", "2e", 0, 0.5, 0.5], ["Au", "1c", 0.5, 0.5, 0]], "relaxed_in": "r²SCAN", "starting_structure": "a calculated one from the Open Quantum Materials Database"}, "ground_state": {"method": "r²SCAN", "program": "our DFT code", "energy_above_hull_meV_per_atom": 0, "magnetic_order": "none"}, "notes_on_the_results": {"notes": ["Within 1.5 eV of the Fermi level the density of states, per eV and atom and averaged over about 0.1 eV, is highest (1.99) at the lower end of that range. Within 1.5 eV of the Fermi level it is lowest (0.14) at +1.00 eV.", "The rest of the states lies in shells that aren't named, such as most elements' outer s, or in no orbital, as between the atoms. At the Fermi level it is so large that the named shells are a poor description. Most metals' empty p shells aren't projected on, so their neighbours' counts and shares take in part of that weight.", "The remaining notes are on the crystal's structure and ground state.", "The crystal's relaxation began in space group Cmmm with 4 atoms in the primitive cell, and ended within 0.03 Å of the higher symmetry of space group P4/mmm."]}, "run_times": {"this_property": ["Our DFT code, r²SCAN single point with density of states (4 atoms, 9×9×9 k-mesh, 4,352-point k-mesh for the density of states): 27 s on 4 vCPUs (Intel Xeon)."]}}